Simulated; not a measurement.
{"formula": "Ca2ZnN2", "space_group": "I4/mmm", "property": "surface energy and band edges", "of": {"face": "(0 0 1)", "termination": "Ca, with N at 0.22 Å beneath it as cut"}, "method": {"name": "r²SCAN on a slab, with HSE06 for the band edges that are marked so", "program": "dft", "known_error": "In our tests on ten faces, ionisation energies were on average 0.4 eV off in HSE06 and 0.8 in r²SCAN, and up to 1.1 and 1.7 too low (MgO), and seven faces' affinities 0.3 and 0.4 eV off on average, and up to 0.9 and 1.2; the surface energy is untested."}, "notes": ["The band edges are the crystal's own, and leave out the face's states in the gap.", "The cut breaks 15.7 Ca–N (2.39 Å) bonds per nm², for the two new faces together.", "The slab is bare and stoichiometric. A learned potential (PET-OMat) chose its cut and starting positions, from which r²SCAN relaxed it, with its middle held. A reconstruction may have been missed."], "caution": "Some of these results are doubtful; see the notes after them.", "values": {"surface_energy_J_per_m2": 0.95, "ionisation_energy_eV": 1.99, "electron_affinity_eV": 0.99, "ionisation_energy_hse06_eV": 2.47, "electron_affinity_hse06_eV": 0.82, "gap_at_face_eV": 0.64, "empty_surface_states_below_conduction_bottom_eV": 0.37, "tensile_surface_stress_averaged_over_directions_N_per_m": 2.7, "outer_atoms_move_out_from_slab_middle_A": {"Ca": 0.0}}, "structure": {"cell": {"a": 3.571, "c": 12.503}, "sites": [["Ca", "4e", 0, 0, 0.3369], ["Zn", "2a", 0, 0, 0], ["N", "4e", 0, 0, 0.1456]], "relaxed_in": "r²SCAN", "starting_structure": "a measured one from the Crystallography Open Database", "slab": {"atoms": 15, "thickness_A": 18.8, "surface_cell": {"a": 3.57, "b": 3.57, "gamma": 90.0}}}, "ground_state": {"method": "r²SCAN", "program": "dft", "energy_above_hull_meV_per_atom": 0, "magnetic_order": "none"}, "notes_on_the_results": {"notes": ["The lowest of the face's empty states lies only 1.35 eV under the vacuum level, and so may reach well outside the face.", "The remaining notes are on the crystal's structure and ground state.", "At its size, the gap in r²SCAN is typically 20 to 40% too narrow, by our tests, and can be under half the real one."]}, "run_times": {"this_property": ["The learned potential PET-OMat, first guess at the structure, which DFT may not use (5 atoms): 11 s on 4 vCPUs (Intel Xeon).", "The learned potential PET-OMat, screening and relaxations of candidate slabs, 3 runs (at most 128 atoms): from 26 s (1 face) to 2.9 min (13 faces) on 16 vCPUs, summing to 4.0 min.", "r²SCAN relaxation in a fixed cell, 3 runs (cell with vacuum): from 9 s (10 atoms, 25 k-points, 4 steps) to 54 s (30 atoms, 16 k-points, 4 steps) on 4 vCPUs, summing to 80 s.", "r²SCAN relaxation in a fixed cell, 3 runs (cell with vacuum): from 14 s (25 atoms, 15 k-points, 6 steps) to 32 s (35 atoms, 28 k-points, 5 steps) on 16 vCPUs (AMD EPYC), summing to 61 s.", "r²SCAN single point, 11 runs: from 5 s (5 atoms, 160 k-points) to 46 s (40 atoms, 16 k-points, cell with vacuum) on 4 vCPUs, summing to 3.3 min.", "r²SCAN single point, 2 runs (cell with vacuum): 15 s (25 atoms, 64 k-points) and 25 s (35 atoms, 40 k-points) on 16 vCPUs (AMD EPYC).", "r²SCAN single point with band energies, 2 runs (cell with vacuum): 33 s (40 atoms, 16 k-points, bands at 26 k-points) and 50 s (35 atoms, 40 k-points, bands at 38 k-points) on 16 vCPUs (AMD EPYC).", "r²SCAN single point with band energies, 3 runs: from 6 s (5 atoms, 243 k-points, bands at 1 k-point) to 32 s (15 atoms, 64 k-points, bands at 28 k-points, cell with vacuum) on 4 vCPUs (AMD EPYC), summing to 44 s.", "HSE06 single point with band energies (5 atoms, 243 k-points, bands at 4 k-points): 17 s on 16 vCPUs (AMD EPYC).", "HSE06 single point, 3 runs (cell with vacuum): from 33 s (10 atoms, 25 k-points) to 5.3 min (25 atoms, 15 k-points) on 16 vCPUs (AMD EPYC), summing to 10 min.", "Together these used 5.1 vCPU-hours.", "These runs were for 3 cuts of its faces together."]}}